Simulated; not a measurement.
{"formula": "AgTa4S8", "space_group": "Pm", "property": "Bader charges", "method": {"name": "r²SCAN+rVV10, with Bader's analysis of the density", "program": "our DFT code", "known_error": "In our tests on over 100 crystals, our DFT code's and VASP's mean charges of an element differed by 0.01 e in the median, and by about 0.3 e at most, in perchlorates, where our DFT code's match a calculation with all the electrons."}, "notes": ["Sites are numbered by element in the order of the structure's list, and are given only where an element's atoms differ by 0.05 e or more.", "A Bader charge is not an oxidation state: in a salt it's usually smaller, and in an alloy it also counts how the atoms share the space.", "Our own script averages the atoms' charges, and gives any maximum of the density on a bond between two like atoms of a non-metal or metalloid to those atoms.", "Electrons between the atoms, as in an electride, count as an atom's unless the density has a maximum there.", "The values leave out spin–orbit coupling."], "caution": "The crystal's structure or ground state is in some doubt; see the notes after the results.", "structure": {"cell": {"a": 5.783, "b": 3.341, "c": 13.297, "beta": 98.13}, "sites": [["Ag", "1a", 0, 0, 0], ["Ta", "1a", 0.0888, 0, 0.2492], ["Ta", "1a", 0.2391, 0, 0.7053], ["Ta", "1b", 0.5671, 0.5, 0.2495], ["Ta", "1b", 0.7098, 0.5, 0.7042], ["S", "1a", 0.3805, 0, 0.1279], ["S", "1a", 0.4508, 0, 0.3677], ["S", "1a", 0.8591, 0, 0.5924], ["S", "1a", 0.9303, 0, 0.8192], ["S", "1b", 0.3494, 0.5, 0.5859], ["S", "1b", 0.4296, 0.5, 0.827], ["S", "1b", 0.8663, 0.5, 0.1327], ["S", "1b", 0.9458, 0.5, 0.3628]], "relaxed_in": "r²SCAN+rVV10", "starting_structure": "a calculated one from the Materials Project"}, "values": {"mean_charges_e": {"Ag": 0.47, "Ta": 1.8, "S": -0.96}, "charges_of_unlike_sites_e": {"S1": -1.0, "S2": -0.93, "S3": -0.93, "S4": -0.96, "S5": -0.93, "S6": -0.98, "S7": -1.02, "S8": -0.93}, "mean_basin_volumes_Å3": {"Ag": 21.7, "Ta": 12.7, "S": 22.7}}, "ground_state": {"method": "r²SCAN+rVV10", "program": "our DFT code", "energy_above_hull_meV_per_atom": 7, "magnetic_order": "none"}, "notes_on_the_results": {"notes": ["The remaining notes are on the crystal's structure and ground state.", "The crystal lies 7 meV per atom above another structure of this formula, one built by analogy with a form of MnTa₄S₈, in space group P6_3/mmc."]}, "run_times": {"this_property": ["Our DFT code, r²SCAN+rVV10 single point with Bader charges (13 atoms, 336 k-points): 25 s on 16 vCPUs (AMD EPYC)."]}}